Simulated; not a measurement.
{"formula": "Y6CoS4", "space_group": "Cmcm", "property": "electric field gradients and quadrupole couplings", "method": {"name": "r²SCAN", "program": "dft", "known_error": "In our tests on 74 crystals, none a known magnet or with a U, 83 quadrupole couplings lay typically 10% from the measured ones, but small ones can be far off, and in four salts with nearly degenerate d orbitals Fe's Mössbauer splittings were mostly 1.6 to 3 times too large."}, "notes": ["The gradients are for atoms at rest. Vzz is the tensor's principal value of largest size. A coupling is the size of eQVzz/h, for the isotope's tabulated quadrupole moment Q (Stone, IAEA, INDC(NDS)-0833, 2021). A site's number counts its element's sites in the structure's order.", "The gradients are those of the magnetic state, whose order, uneven filling of the orbitals or slight distortion can give a site a gradient or an asymmetry that the structure's symmetry forbids. Where it makes a site's atoms differ, the largest is given. An NQR line leaves out the hyperfine field of that order, which would split it.", "The remaining notes are on the crystal's structure and ground state.", "r²SCAN can give a metal moments that are too large, or that the real one lacks, and can choose the wrong order."], "caution": "Some of these results are doubtful; see the notes after them.", "structure": {"cell": {"a": 3.84, "b": 12.886, "c": 20.125}, "sites": [["Y", "4a", 0, 0, 0], ["Y", "4c", 0, 0.1719, 0.25], ["Y", "8f", 0, 0.2723, 0.5898], ["Y", "8f", 0, 0.4433, 0.1668], ["Co", "4c", 0, 0.8333, 0.25], ["S", "8f", 0, 0.0859, 0.1232], ["S", "8f", 0, 0.3598, 0.0384]], "relaxed_in": "r²SCAN", "starting_structure": "a guess, made by putting other elements into another crystal's structure, and relaxing or resizing it with learned potentials"}, "values": {"sites": {"Y1": {"Vzz_1e21_V_per_m2": -1.8, "asymmetry": 0.37}, "Y2": {"Vzz_1e21_V_per_m2": 0.74, "asymmetry": 0.66}, "Y3": {"Vzz_1e21_V_per_m2": -0.81, "asymmetry": 0.32}, "Y4": {"Vzz_1e21_V_per_m2": 3.68, "asymmetry": 0.9}, "Co": {"Vzz_1e21_V_per_m2": -4.03, "asymmetry": 0.3, "Vzz_axis": "along c", "isotope": "59Co", "quadrupole_coupling_size_MHz": 41.0, "highest_NQR_line_MHz": 8.7}, "S1": {"Vzz_1e21_V_per_m2": -0.67, "asymmetry": 0.08, "isotope": "33S", "quadrupole_coupling_size_MHz": 1.12, "highest_NQR_line_MHz": 0.563}, "S2": {"Vzz_1e21_V_per_m2": 0.56, "asymmetry": 0.71, "isotope": "33S", "quadrupole_coupling_size_MHz": 0.939, "highest_NQR_line_MHz": 0.508}}}, "ground_state": {"method": "r²SCAN", "program": "dft", "energy_above_hull_meV_per_atom": 0, "magnetic_order": "ferromagnetic", "kind_of_order_is_decided_in_this_method": false}, "notes_on_the_results": {"notes": ["By Löwdin's projections, Co's d orbitals hold 7.75 electrons, and dxy + dx²−y² − (dxz + dyz)/2 − dz² is +0.03, with z along the axis of Vzz. These counts move charge from anions to cations, so they compare only between sites with like neighbours, and to about 0.03 electron. A positive imbalance makes Vzz more positive, but uneven p orbitals, which aren't counted, often outweigh it.", "At Y1, Y2, Y3, Y4, S1 and S2, a coarser mesh of k-points may change the gradient by up to a quarter, or by 0.04 × 10²¹ V/m² where it is small.", "Where the asymmetry is near 1, Vzz's sign and axis say little.", "The remaining notes are on the crystal's structure and ground state.", "The magnetic order is undecided, since the lowest states are too close to rank with confidence."]}, "run_times": {"this_property": ["r²SCAN single point with electric field gradients, 2 runs (22 atoms, spin-polarised): 2.4 min (216 k-points) and 3.1 min (480 k-points) on 16 vCPUs.", "r²SCAN single point (22 atoms, 216 k-points, spin-polarised): 77 s on 16 vCPUs (AMD EPYC).", "Together these used 1.8 vCPU-hours."]}}